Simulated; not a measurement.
{"formula": "La6ZnSb2", "space_group": "P-62m", "property": "pair of antisites", "of": {"defect": "Sb and Zn on each other's sites", "charge": 0}, "method": {"name": "r²SCAN+rVV10 supercell, relaxed in a fixed cell", "program": "dft", "known_error": "It wasn't checked against measurement; in our tests larger cells changed it by up to 0.52 eV, and may change it by more where the two atoms aren't neighbours or leave their sites."}, "notes": ["Two nearby atoms of unlike elements, from among La, Sb and Zn, were exchanged in a ferromagnetic supercell of 54 atoms that repeats every 12.5 Å, and all atoms were relaxed in the fixed cell.", "An element's sites are numbered in the order in which the structure lists them.", "The values leave out spin–orbit coupling.", "The remaining notes are on the crystal's structure and ground state.", "r²SCAN+rVV10 can give a metal moments that are too large, or that the real one lacks, and can choose the wrong order."], "structure": {"cell": {"a": 8.646, "c": 4.518}, "sites": [["La", "3f", 0.4191, 0, 0], ["La", "3g", 0.758, 0, 0.5], ["Zn", "1a", 0, 0, 0], ["Sb", "2d", "1/3", "2/3", 0.5]], "relaxed_in": "r²SCAN+rVV10", "starting_structure": "a calculated one from the Alexandria database"}, "values": {"energy_to_exchange_two_nearby_atoms_eV": 0.57}, "ground_state": {"method": "r²SCAN+rVV10", "program": "dft", "energy_above_hull_meV_per_atom": 25, "magnetic_order": "ferromagnetic"}, "notes_on_the_results": {"notes": ["The cheapest pair is Sb–Zn (5.48 Å), whose exchange takes 0.57 eV.", "The mean distance to the atoms that were nearest to each site goes from 3.41 to 3.36 Å with Zn on Sb's site (9 La, which end at 3.14 to 3.48 Å) and from 3.08 to 3.22 Å with Sb on Zn's site (6 La).", "It changes the crystal's net moment by −0.30 μB.", "A learned potential (PET-OMat) gave DFT its first guesses, and found no other low minimum by pushing the atoms around this pair, leaving aside any in which it goes back. Also relaxed: La2–Zn (3.08 Å), 1.04 eV higher. That comparison is only on the relaxation's coarser k-points. Further pairs were relaxed only with that potential, which puts La2–Sb (3.35 Å), La1–Sb (3.44 Å) and La1–Zn (3.62 Å) higher, though it can misrank them."]}, "run_times": {"this_property": ["The learned potential PET-OMat, relaxations of a supercell with an antisite pair (54 atoms, 5 defect positions): 43 s on 16 vCPUs (AMD EPYC).", "r²SCAN+rVV10 relaxation in a fixed cell, 3 runs (54 atoms, 16 k-points, spin-polarised): from 12 min (5 steps) to 21 min (6 steps) on 16 vCPUs (Intel Xeon), summing to 48 min.", "r²SCAN+rVV10 single point (9 atoms, 480 k-points, spin-polarised): 2.3 min on 16 vCPUs (Intel Xeon).", "r²SCAN+rVV10 single point (9 atoms, 96 k-points, spin-polarised): 84 s on 4 vCPUs (Intel Xeon).", "r²SCAN+rVV10 single point (54 atoms, 80 k-points, spin-polarised): 17 min on 32 vCPUs (Intel Xeon).", "Together these used 23 vCPU-hours.", "Its runs, timed or not, include those on the perfect crystal."]}}